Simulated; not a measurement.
{"formula": "Nb14WGe", "space_group": "Cmmm", "property": "electric field gradients and quadrupole couplings", "method": {"name": "r²SCAN", "program": "dft", "known_error": "In our tests on 74 crystals, 83 quadrupole couplings of various elements lay typically 10% from the measured ones, and within 25% four times in five, though small ones can be far off."}, "notes": ["The gradients are for atoms at rest. Vzz is the tensor's principal value of largest size. A coupling is the size of eQVzz/h, for the isotope's tabulated quadrupole moment Q (Stone, IAEA, INDC(NDS)-0833, 2021). A site's number counts its element's sites in the structure's order.", "Spin–orbit coupling is left out, which can move the gradients at and beside W. In our tests it moved some heavy elements' by next to nothing, and Bi's in Bi₂Se₃ by over half.", "We haven't compared a gradient at W with measurement, so the known error doesn't cover it."], "caution": "Some of these results are doubtful; see the notes after them.", "values": {"sites": {"Nb1": {"Vzz_1e21_V_per_m2": -2.18, "asymmetry": 0.67, "Vzz_axis": "along c", "isotope": "93Nb", "quadrupole_coupling_size_MHz": 16.9, "highest_NQR_line_MHz": 2.71}, "Nb2": {"Vzz_1e21_V_per_m2": -5.06, "asymmetry": 0.07, "Vzz_axis": "along c", "isotope": "93Nb", "quadrupole_coupling_size_MHz": 39.2, "highest_NQR_line_MHz": 6.53}, "Nb3": {"Vzz_1e21_V_per_m2": -2.32, "asymmetry": 1.0, "isotope": "93Nb", "quadrupole_coupling_size_MHz": 17.9, "highest_NQR_line_MHz": 2.73}, "Nb4": {"Vzz_1e21_V_per_m2": 6.41, "asymmetry": 0.72, "Vzz_axis": "towards a neighbouring Ge", "isotope": "93Nb", "quadrupole_coupling_size_MHz": 49.6, "highest_NQR_line_MHz": 7.91}, "Nb5": {"Vzz_1e21_V_per_m2": 4.95, "asymmetry": 0.17, "Vzz_axis": "at 52° to its shortest bond (to Nb)", "isotope": "93Nb", "quadrupole_coupling_size_MHz": 38.3, "highest_NQR_line_MHz": 6.37}, "Nb6": {"Vzz_1e21_V_per_m2": -2.37, "asymmetry": 0.66, "Vzz_axis": "along its bonds to Nb and W", "isotope": "93Nb", "quadrupole_coupling_size_MHz": 18.3, "highest_NQR_line_MHz": 2.94}, "W": {"Vzz_1e21_V_per_m2": 23.4, "asymmetry": 0.06}, "Ge": {"Vzz_1e21_V_per_m2": 3.7, "asymmetry": 0.53, "isotope": "73Ge", "quadrupole_coupling_size_MHz": 17.6, "highest_NQR_line_MHz": 2.86}}}, "structure": {"cell": {"a": 6.621, "b": 9.143, "c": 9.329}, "sites": [["Nb", "2a", 0, 0, 0], ["Nb", "2b", 0.5, 0, 0], ["Nb", "4e", 0.25, 0.25, 0], ["Nb", "4f", 0.25, 0.25, 0.5], ["Nb", "8n", 0, 0.2464, 0.2549], ["Nb", "8o", 0.2579, 0, 0.2558], ["W", "2c", 0.5, 0, 0.5], ["Ge", "2d", 0, 0, 0.5]], "relaxed_in": "r²SCAN", "starting_structure": "a calculated one from the Alexandria database"}, "ground_state": {"method": "r²SCAN", "program": "dft", "energy_above_hull_meV_per_atom": 40, "magnetic_order": "none"}, "notes_on_the_results": {"notes": ["At Nb3, a coarser mesh of k-points changes the gradient by 5%.", "By Löwdin's projections, Nb2's d orbitals hold 4.39 electrons, and dxy + dx²−y² − (dxz + dyz)/2 − dz² is +0.01, with z along the axis of Vzz; Nb4's d orbitals hold 4.36 electrons, and dxy + dx²−y² − (dxz + dyz)/2 − dz² is +0.19, with z along the axis of Vzz; Nb5's d orbitals hold 4.35 electrons, and dxy + dx²−y² − (dxz + dyz)/2 − dz² is +0.09, with z along the axis of Vzz. These counts move charge from anions to cations, so they compare only between sites with like neighbours, and to about 0.03 electron. A positive imbalance makes Vzz more positive, but uneven p orbitals, which aren't counted, often outweigh it.", "At W and Ge, a coarser mesh of k-points may change the gradient by up to a quarter, or by 0.04 × 10²¹ V/m² where it is small.", "Where the asymmetry is near 1, Vzz's sign and axis say little."]}, "run_times": {"this_property": ["r²SCAN single point with electric field gradients, 2 runs (16 atoms): 17 s (360 k-points) and 35 s (847 k-points) on 16 vCPUs (Intel Xeon).", "r²SCAN single point (16 atoms, 768 k-points): 42 s on 16 vCPUs (Intel Xeon).", "Together these used 25 vCPU-minutes."]}}